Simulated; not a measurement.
{"formula": "CaMgSi2O6", "space_group": "C2/c", "property": "the elastic constants, and the bulk, shear and Young's moduli, in a hybrid", "method": {"name": "small strains in a hybrid, starting from the crystal as relaxed in r²SCAN0", "program": "dft", "run_in": "r²SCAN0", "as_run": ["The DFT code strained the relaxed crystal in r²SCAN0. Its stresses are corrected for a coarse k-mesh by runs of r²SCAN."], "by_quantity": ["bulk modulus: r²SCAN0, Hill's mean"], "in_general": "The crystal is strained slightly along each independent direction, in the hybrid that relaxed it and its own magnetic order. Each cell's atoms are relaxed on a coarse k-mesh, and r²SCAN's change of stress on a fine one corrects for that, except in a magnetic or correlated insulator, or where a strain nearly closes r²SCAN's gap. The moduli are Hill's means at 0 K. The DFT code relaxes the crystal and each strained cell's atoms, and gives the stresses. Our own scripts combine them and fit the constants."}, "notes": ["The DFT code strained the relaxed crystal in r²SCAN0. Its stresses are corrected for a coarse k-mesh by runs of r²SCAN."], "structure": {"cell": {"a": 9.708, "b": 8.868, "c": 5.229, "beta": 105.95}, "sites": [["Ca", "4e", 0, 0.1996, 0.25], ["Mg", "4e", 0, 0.5913, 0.25], ["Si", "8f", 0.2136, 0.0933, 0.7698], ["O", "8f", 0.1159, 0.4126, 0.1423], ["O", "8f", 0.1386, 0.2502, 0.6811], ["O", "8f", 0.1497, 0.0172, 0.0035]], "relaxed_in": "r²SCAN0", "starting_structure": "a measured one from the Crystallography Open Database"}, "values": {"bulk_modulus_in_GPa": 121, "shear_modulus_in_GPa": 77, "Young's_modulus_in_GPa": 191}, "notes_on_the_results": {"notes": ["Elastic constants in GPa (atoms relaxed under strains of about 1%, x along a and y in the plane of a and b): C₁₁ = 223, C₁₂ = 78.1, C₁₃ = 61.8, C₂₂ = 192, C₂₃ = 65.9, C₃₃ = 295, C₄₄ = 86.7, C₅₅ = 61.8, C₆₆ = 80.0, C₁₅ = 21.5, C₂₅ = 13.0, C₃₅ = 23.6, C₄₆ = 6.1.", "A polycrystal, by Hill's mean: bulk modulus 121 GPa, shear modulus 77.1 GPa, Young's modulus 191 GPa, Poisson's ratio 0.24.", "Held at the hybrid's lattice and not its own, and with its atoms relaxed, r²SCAN gives a bulk modulus of 125 GPa and a shear modulus of 76.6 GPa."]}, "run_times": {"this_calculation": ["r²SCAN relaxation in a fixed cell for the elastic constants, 9 runs (20 atoms, 90 k-points): from 20 s (8 steps) to 57 s (7 steps) on 16 vCPUs, summing to 5.4 min.", "r²SCAN0 relaxation in a fixed cell for the elastic constants, 8 runs (20 atoms, 12 k-points): from 52 s (4 steps) to 2.9 min (7 steps) on 16 vCPUs, summing to 15 min.", "r²SCAN single point for the elastic constants, 12 runs (20 atoms): from 3 s (12 k-points) to 8 s (90 k-points) on 4 vCPUs (AMD EPYC), summing to 54 s.", "r²SCAN single point for the elastic constants, 4 runs (20 atoms, 90 k-points): 3 to 4 s each on 16 vCPUs (AMD EPYC), summing to 15 s.", "Together these used 5.5 vCPU-hours."]}}